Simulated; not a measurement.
{"formula": "Ni3Al", "space_group": "Pm-3m", "property": "the elastic constants, and the bulk, shear and Young's moduli", "method": {"name": "small strains, starting from the crystal as relaxed in vdW-DF3-opt2", "program": "VASP 6.6.1", "run_in": "vdW-DF3-opt2", "as_run": ["VASP strained the relaxed crystal, in vdW-DF3-opt2."], "in_general": "The cell is strained slightly along each independent direction, its atoms are relaxed, and the elastic constants are read from the stresses, in the ground state's own method and magnetic order. The moduli are Hill's means for a dense polycrystal at 0 K. They say how a perfect crystal gives at first, and nothing of when it yields or breaks. Our DFT code, VASP or ABINIT gives the forces and stresses, and our own scripts fit the constants to them. Outside our DFT code they also relax the atoms, and they correct VASP's stress for its cutoff."}, "notes": ["VASP strained the relaxed crystal, in vdW-DF3-opt2."], "values": {"bulk_modulus_in_GPa": 192, "shear_modulus_in_GPa": 90, "Young's_modulus_in_GPa": 234}, "structure": {"cell": {"a": 3.541}, "sites": [["Ni", "3c", 0, 0.5, 0.5], ["Al", "1a", 0, 0, 0]], "relaxed_in": "vdW-DF3-opt2", "starting_structure": "a calculated one from the Materials Project"}, "notes_on_the_results": {"notes": ["Elastic constants in GPa (atoms relaxed under strains of about 2%): C₁₁ = 259, C₁₂ = 159, C₄₄ = 133.", "A polycrystal, by Hill's mean: bulk modulus 192 GPa, shear modulus 90.1 GPa, Young's modulus 234 GPa, Poisson's ratio 0.30."]}, "run_times": {"this_calculation": ["The learned potential PET-OMat, finite-difference Hessian to precondition DFT's relaxation, 3 runs (4 atoms): 1 s each on 4 vCPUs (AMD EPYC), summing to 3 s.", "VASP, vdW-DF3-opt2 relaxation in a fixed cell for the elastic constants, 3 runs (4 atoms, 21×21×21 k-mesh, spin-polarised, 1 step): 2.6 to 14 min each on 16 vCPUs (AMD EPYC), summing to 30 min.", "Together these used 7.9 vCPU-hours."]}}